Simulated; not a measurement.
{"formula": "Cr2VMoO6", "space_group": "R3", "property": "magnetic ground state among collinear orders", "method": {"name": "r²SCAN+U (U = 1 eV on Cr, 1 eV on V and 2.7 eV on Mo)", "program": "our DFT code", "known_error": "On oxides and halides with a U in our tests, it told rightly whether a magnet has a net moment or is an antiferromagnet in 158 of 184, missed measured ordered moments by 0.3 μB on average, and gave an order to 10 of 11 that really have none. Its competing phases and elements may have used any of our builds. Put on one zero, their energies agreed within 0.13 meV per atom in nine of ten, but about one magnetic run in fifty ended in another state."}, "notes": ["The moments are spins alone, and a site's is that within a sphere whose radius is about 0.4 of its atom's shortest bond. That holds only a third to three quarters of a 4d or 5d ion's spin.", "A label such as Cr1 counts that element's sites, in the structure's order.", "In r²SCAN+U, our DFT code puts Mo₂O₃, of which our lists have no measured sample, 0.2 eV per Mo below a mixture of Mo and MoO₂, with the metal at its fitted energy. VASP, whose U acts on other orbitals, puts it 0.1 eV above. So the energy of a reaction in which trivalent Mo changes its valence is unsure by a few tenths of an eV per Mo, which can bear on the energy above the hull.", "The gap in r²SCAN+U may be too narrow, but a U on Mo or W can also open a gap in a crystal that is really a metal."], "caution": "Some of these results are doubtful; see the notes after them.", "values": {"magnetic_order": "ferrimagnetic", "kind_of_order_is_decided_in_this_method": true, "net_moment_μB_per_formula_unit": 1.0, "magnetisation_T": 0.11, "site_moments_μB": {"Cr1": 2.36, "Cr2": 2.37, "V": -1.55, "Mo": -1.67}, "list_of_orders": [{"order": "the ground state's order (spins opposed in all of the Cr2–V pairs at 2.78 Å, all of the Cr1–Mo pairs at 2.79 Å, all of the Cr1–V pairs at 3.00 Å and none of the Cr1–Cr2 pairs at 3.75 Å)", "energy_meV_per_magnetic_atom": -61}, {"order": "Cr and V opposed to Mo (spins opposed in none of the Cr2–V pairs at 2.78 Å, all of the Cr1–Mo pairs at 2.79 Å, none of the Cr1–V pairs at 3.00 Å and none of the Cr1–Cr2 pairs at 3.75 Å)", "energy_meV_per_magnetic_atom": -58}, {"order": "spins opposed in all of the Cr2–V pairs at 2.78 Å, all of the Cr1–Mo pairs at 2.79 Å, none of the Cr1–V pairs at 3.00 Å and half of the Cr1–Cr2 pairs at 3.75 Å", "energy_meV_per_magnetic_atom": -57}, {"order": "parallel spins", "energy_meV_per_magnetic_atom": 0}, {"order": "Cr and Mo opposed to V (spins opposed in all of the Cr2–V pairs at 2.78 Å, none of the Cr1–Mo pairs at 2.79 Å, all of the Cr1–V pairs at 3.00 Å and none of the Cr1–Cr2 pairs at 3.75 Å)", "energy_meV_per_magnetic_atom": 10.8}]}, "structure": {"cell": {"a": 5.077, "c": 13.95}, "sites": [["Cr", "3a", 0, 0, 0], ["Cr", "3a", 0, 0, 0.4994], ["V", "3a", 0, 0, 0.697], ["Mo", "3a", 0, 0, 0.1957], ["O", "9b", 0.0118, 0.3196, 0.0939], ["O", "9b", 0.0214, 0.7128, 0.598]], "relaxed_in": "r²SCAN+U (U = 1 eV on Cr, 1 eV on V and 2.7 eV on Mo)", "starting_structure": "a calculated one from the Alexandria database"}, "ground_state": {"method": "r²SCAN+U", "program": "our DFT code", "energy_above_hull_meV_per_atom": 22}, "notes_on_the_results": {"notes": ["By their coarse meshes of k-points, the list's energies can be several meV off.", "Spins are opposed in all of the Cr1–Mo pairs at 2.73 Å and in all of the Cr2–V pairs at 2.76 Å.", "This is the lowest state found from 33 collinear starts. The list's distances and energies, per Cr or V or Mo atom, are from rougher runs with fewer k-points, on the structure relaxed from parallel spins. With the two compared states relaxed and with the full k-points, this state lies 76 meV per Cr or V or Mo atom below parallel spins. The list leaves out further states, from −49 up.", "The electrons with a U may settle in several states, and this is the lowest that a search found in this cell."]}}